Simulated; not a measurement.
{"formula": "LiH2AsO4", "space_group": "Pna2_1", "property": "band gap", "method": {"name": "HSE06, without phonons or spin–orbit coupling, but for the values that name the coupling", "program": "dft"}, "structure": {"cell": {"a": 6.401, "b": 7.711, "c": 7.308}, "sites": [["Li", "4a", 0.0182, 0.2148, 0], ["H", "4a", 0.016, 0.8786, 0.0574], ["H", "4a", 0.0168, 0.3633, 0.3276], ["As", "4a", 0.1976, 0.5799, 0.1739], ["O", "4a", 0.0596, 0.0114, 0.5971], ["O", "4a", 0.0785, 0.3808, 0.2001], ["O", "4a", 0.0778, 0.691, 0.0097], ["O", "4a", 0.2191, 0.6864, 0.3694]], "relaxed_in": "r²SCAN", "starting_structure": "a measured one from the Crystallography Open Database"}, "values": {"band_gap_eV": 6.3, "gap_type": "direct", "valence_top_at": "Γ", "conduction_bottom_at": "Γ", "least_direct_gap_eV": 6.3, "band_gap_with_spin_orbit_eV": 6.3}, "ground_state": {"method": "r²SCAN", "program": "dft", "energy_above_hull_meV_per_atom": 5, "band_gap_eV": 5.02, "magnetic_order": "none"}, "notes_on_the_results": {"notes": ["Spin–orbit coupling doesn't change the gap in r²SCAN on this structure, and so is taken not to change HSE06's."], "on_the_method": {"known_error": "In our tests on 19 crystals other than halides to which it gave over 6 eV, HSE06 missed the measured gap, mostly an edge of absorption, by 0.65 eV on average, and was usually too narrow."}}, "run_times": {"this_property": ["HSE06 single point with band energies (32 atoms, 3×3×3 k-mesh, bands at 7 k-points): 71 s on 16 vCPUs (Intel Xeon).", "r²SCAN+SOC single point with band energies (32 atoms, 36 k-points, with a search for the band edges over many further k-points): 2.0 min on 16 vCPUs (AMD EPYC).", "Together these used 51 vCPU-minutes.", "Of these, the runs added for a study of the band edges with spin–orbit coupling (methods run: r²SCAN+SOC) used 32 vCPU-minutes.", "A calculation may also rest on runs that weren't added for it."]}}